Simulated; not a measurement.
{"material": "amorphous Sb₄₈Ge₁₆Te₃₆", "family": "selector and phase-change alloys", "design": {"base": "Sb", "second": "Te", "second_percent": 36, "third": "Ge", "third_percent": 16, "fourth": null, "fourth_percent": 0}, "nominal_atomic_percent": {"Ge": 16.0, "Sb": 48.0, "Te": 36.0}, "method": "One cell of this glass, which learned potentials quenched from the melt and DFT then relaxed. One cell's values scatter about the glass's. The melts were cooled under a load, which was chosen to bring six trial glasses near their measured densities. So fast a quench leaves more disorder than a real glass has, and the composition may really crystallise or unmix. VASP then calculated the cells in r²SCAN+rVV10 at one k-point, without spin. A cell counts as relaxed if no force is over 0.15 eV/Å. A learned potential proposes how the ions follow a strain or a field, and directions in which it slides are pinned. That can leave one cell's modulus a fifth too high. The moduli are Voigt's averages, an upper bound. Neighbours are counted within 0.4 Å of the sum of their covalent radii but not across four-membered rings, and their means are over the atoms. The mean bond length averages each kind of bond's median. The formation energy is from the elements' crystals and molecules, whose runs had their own cutoff and k-meshes, with no correction. The electrons' responses are plain r²SCAN's. The spectrum is of independent electrons on a finer mesh, with the empty bands raised by HSE06's shift. Tauc's line is fitted where α is 100,000 to 400,000 per cm. The index is at 1550 nm, from that spectrum alone. The index leaves out the defects' absorption, below the Tauc gap or under 0.25 eV in r²SCAN. A nearly gapless cell's index can be a fifth from the others'.", "check_against_measurements": {"summary": "Against measurements on chalcogenide films and glasses, this method's mean error, and its root-mean-square error in a change, were: density 3% low and 4% (32 cases, and 1 with no value); Young's modulus 14% low and 20% (32 cases); index 7% high and 11% (18 cases); dielectric constant κ 4% high and 24% (8 cases, and 2 with no value); Tauc gap 22% low and 29% (27 cases). Over amorphous materials of all sorts, they were 1% high and 2% for 50 bond lengths, and 1% high and 13% for 53 coordination numbers. Between like materials the Tauc gap did no better than predicting no change. There were too few cases to judge dielectric constant κ. No formation energy or thermal conductivity was compared.", "properties": {"density": {"bar": "met", "least_change_taken_as_resolved": "10%"}, "Young's modulus": {"bar": "missed, with an error in a change of 20%, against a bar of 13% and 44% for predicting no change", "least_change_taken_as_resolved": "22%"}, "refractive index": {"bar": "missed, with an error in a change of 11%, against a bar of 3.5% and 22% for predicting no change", "least_change_taken_as_resolved": "13%"}, "mean bond length": {"bar": "missed, with an error in a change of 2.7% among films, against a bar of 2% and 22% for predicting no change", "least_change_taken_as_resolved": "4%"}, "mean coordination number": {"bar": "missed, with an error in a change of 13% (15% among films), against a bar of 10% and 69% for predicting no change", "least_change_taken_as_resolved": "17%"}}, "failed": {"Tauc gap, between like materials": "an error in a change of 29%, against a bar of 9% and 24% for predicting no change"}}, "atoms_in_the_cell": {"Ge": 16, "Sb": 48, "Te": 36}, "density_g_per_cm3": 5.749, "youngs_modulus_gpa": 25.839, "mean_coordination": 2.82, "mean_bond_length_angstrom": 2.791, "formation_energy_ev_per_atom": 0.073, "refractive_index": 5.087, "tauc_gap_ev": 0.496, "bulk_modulus_gpa": 18.849, "shear_modulus_gpa": 10.161, "hse06_gap_between_levels_at_gamma_ev": 0.605, "failures": ["It gave no response to a field. The electrons didn't reach self-consistency."], "structure_from_the_learned_potential": {"cubic_cell_side_angstrom": 14.729, "positions_angstrom": {"Ge": [[1.466, 14.069, 5.684], [11.405, 1.235, 7.008], [4.928, 4.118, 6.818], [2.956, 6.09, 3.785], [4.127, 8.124, 10.988], [4.736, 6.227, 5.535], [12.665, 8.855, 5.694], [1.937, 5.593, 9.636], [7.478, 2.536, 1.788], [4.036, 6.767, 9.041], [11.663, 7.79, 14.549], [6.84, 9.115, 1.476], [5.174, 13.156, 13.202], [7.705, 2.094, 14.042], [10.385, 0.479, 4.841], [9.577, 2.233, 3.243]], "Sb": [[5.641, 4.707, 9.386], [2.025, 3.226, 12.868], [5.999, 11.626, 4.18], [9.607, 11.749, 6.894], [14.704, 8.88, 7.434], [4.405, 0.388, 0.098], [13.223, 4.925, 6.084], [11.064, 4.371, 14.408], [4.196, 11.406, 0.226], [0.747, 7.0, 11.667], [5.532, 11.522, 9.159], [11.283, 11.905, 11.961], [3.33, 12.76, 3.006], [4.199, 8.388, 6.961], [3.72, 0.452, 4.637], [7.199, 0.436, 7.64], [5.212, 2.691, 13.311], [6.54, 2.447, 5.542], [1.725, 0.332, 13.106], [11.722, 5.456, 8.496], [9.216, 3.489, 12.368], [5.427, 3.783, 3.0], [6.8, 9.126, 7.949], [8.176, 9.654, 5.486], [10.375, 7.868, 6.656], [1.415, 3.948, 4.047], [4.937, 1.701, 10.56], [13.856, 2.317, 7.292], [8.462, 4.531, 6.28], [8.271, 13.764, 5.357], [1.41, 8.276, 3.455], [13.128, 7.768, 9.598], [5.046, 8.622, 14.307], [13.683, 12.068, 8.227], [2.164, 2.845, 10.063], [14.211, 4.446, 12.869], [8.896, 7.733, 11.621], [13.465, 10.18, 2.238], [7.661, 12.391, 12.828], [13.297, 7.545, 3.469], [0.641, 13.068, 1.714], [1.461, 7.524, 0.616], [12.215, 13.964, 3.345], [3.028, 2.195, 2.44], [9.041, 14.541, 14.238], [8.618, 5.352, 0.997], [12.742, 0.885, 13.395], [12.052, 11.521, 5.255]], "Te": [[9.513, 2.345, 8.381], [11.445, 1.943, 1.478], [14.598, 5.252, 0.944], [13.176, 3.435, 9.951], [10.129, 9.887, 13.703], [13.775, 10.986, 10.927], [1.137, 13.896, 8.283], [8.143, 6.047, 9.259], [3.815, 13.723, 11.031], [11.483, 6.468, 12.159], [11.577, 13.943, 8.726], [0.945, 6.173, 7.086], [0.351, 1.044, 0.81], [10.424, 4.494, 4.218], [7.944, 12.793, 9.97], [6.228, 9.442, 11.817], [1.524, 11.881, 14.044], [7.074, 6.391, 4.469], [10.753, 10.97, 2.737], [10.783, 9.346, 9.041], [6.45, 0.1, 2.15], [7.307, 5.961, 13.286], [4.94, 9.109, 3.313], [10.238, 0.751, 11.836], [1.588, 11.572, 4.963], [2.206, 9.779, 10.903], [4.964, 13.119, 6.912], [13.925, 9.231, 14.28], [2.548, 2.996, 6.589], [3.437, 6.11, 12.551], [14.326, 0.215, 11.183], [4.154, 5.94, 1.447], [9.178, 7.957, 1.907], [14.289, 0.832, 4.528], [12.341, 12.973, 14.346], [7.336, 11.673, 1.49]]}}, "structure_relaxed_by_dft": {"cubic_cell_side_angstrom": 14.964, "positions_angstrom": {"Ge": [[1.376, 14.487, 5.748], [11.567, 1.377, 7.206], [5.195, 4.375, 6.851], [2.971, 6.221, 3.936], [4.152, 8.304, 11.114], [4.828, 6.505, 5.577], [12.905, 9.013, 5.792], [2.285, 5.555, 10.134], [7.617, 2.319, 1.938], [4.18, 6.918, 9.129], [11.538, 8.449, 14.115], [6.962, 9.02, 1.638], [5.182, 13.23, 13.526], [7.792, 1.977, 14.406], [10.602, 0.582, 5.043], [9.775, 2.255, 3.359]], "Sb": [[5.754, 4.796, 9.462], [2.034, 3.174, 13.282], [6.235, 11.857, 4.481], [9.873, 11.973, 7.052], [14.853, 8.927, 7.671], [4.415, 0.148, 0.321], [13.453, 5.028, 6.227], [11.137, 4.267, 14.545], [4.249, 11.4, 0.342], [0.655, 6.971, 11.758], [5.743, 11.577, 9.204], [11.993, 12.493, 11.889], [3.113, 12.882, 3.09], [4.204, 8.613, 7.047], [3.744, 0.337, 4.678], [7.414, 0.308, 7.884], [5.225, 2.561, 13.953], [6.84, 2.754, 5.522], [1.651, 0.28, 13.307], [11.806, 5.738, 8.496], [9.211, 3.316, 12.6], [5.714, 3.811, 3.105], [6.906, 9.192, 7.987], [8.269, 10.015, 5.585], [10.639, 7.973, 6.683], [1.678, 3.938, 4.409], [5.174, 1.748, 11.144], [13.973, 2.549, 7.696], [8.532, 5.106, 5.907], [8.545, 14.019, 5.519], [1.327, 8.332, 3.509], [13.204, 7.921, 9.815], [5.077, 8.664, 14.629], [14.036, 12.622, 8.207], [2.434, 2.807, 10.493], [14.488, 4.529, 13.002], [8.56, 7.451, 11.865], [13.627, 10.229, 2.327], [7.756, 12.561, 13.3], [13.489, 7.61, 3.568], [0.567, 13.177, 1.715], [1.527, 7.506, 0.688], [12.454, 14.354, 3.476], [3.254, 2.314, 2.64], [9.113, 14.66, 14.717], [8.858, 5.414, 0.93], [12.897, 0.894, 13.785], [12.177, 11.646, 5.28]], "Te": [[9.43, 2.264, 8.501], [11.832, 1.806, 1.781], [14.705, 5.331, 0.849], [13.076, 3.62, 10.184], [10.323, 10.299, 12.658], [14.253, 11.256, 10.735], [1.205, 14.457, 8.4], [8.343, 5.957, 9.448], [4.023, 14.071, 11.275], [11.541, 6.323, 12.564], [11.826, 14.297, 8.882], [0.842, 6.308, 7.198], [0.395, 0.942, 0.843], [10.573, 4.67, 3.987], [8.057, 13.195, 9.811], [6.327, 9.457, 12.099], [1.552, 11.839, 14.353], [7.066, 6.96, 4.308], [10.926, 11.044, 2.794], [10.765, 9.412, 9.051], [6.634, 14.838, 2.166], [7.147, 5.651, 13.58], [4.787, 9.654, 3.39], [10.376, 0.64, 12.245], [1.296, 11.962, 5.137], [2.418, 10.112, 10.981], [4.888, 12.81, 6.8], [13.893, 9.504, 14.559], [2.864, 3.142, 6.906], [3.507, 6.189, 12.57], [14.425, 0.282, 11.442], [3.954, 6.098, 1.489], [9.882, 8.006, 1.161], [14.417, 1.05, 4.692], [12.674, 13.13, 14.539], [7.717, 11.5, 1.014]]}}, "run_times": ["melt and quench on a learned NEP in LAMMPS, and an anneal on PET-MAD-S 1.6, 6 runs (100 atoms): 674 to 910 s each on 4 vCPUs (Intel Xeon).", "r²SCAN+rVV10 relaxation in VASP, 6 runs (100 atoms): 746 to 2,190 s each on 16 vCPUs (AMD EPYC, Intel Xeon).", "r²SCAN response to a field in VASP, with no result, 3 runs: 99 to 12,154 s each on 16 vCPUs (AMD EPYC).", "r²SCAN+rVV10 elastic constants in VASP, 6 runs (100 atoms): 964 to 1,387 s each on 16 vCPUs (AMD EPYC, Intel Xeon).", "HSE06 levels in VASP, 4 runs (100 atoms): 175 to 358 s each on 16 vCPUs (AMD EPYC, Intel Xeon).", "r²SCAN optical spectrum in VASP, 4 runs (100 atoms): 477 to 1,046 s each on 16 vCPUs (AMD EPYC, Intel Xeon).", "r²SCAN response to a field in VASP (100 atoms): 3,507 s on 16 vCPUs (AMD EPYC).", "r²SCAN+rVV10 force constants in VASP (100 atoms): 823 s on 16 vCPUs (AMD EPYC)."]}